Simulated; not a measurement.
{"material": "amorphous SiO₂/largely crystalline HfO₂ with an oxide layer of 75% Ge and 25% Nb", "family": "dipole layers between amorphous silica and largely crystalline hafnia", "design": {"dopant": "Nb", "codopant": "Ge", "share": 75}, "added_cations_1e14_per_cm2": {"Ge": 5.44, "Nb": 1.81}, "method": "Learned potentials made this structure. NEP89 quenched the two films, and PET-MAD relaxed them, and then, with every mass set to 25 u, melted the middle of the stack at 5000 K, held it at 3200 K for 4.5 ps, cooled it to 1400 K in 9 ps and then to 100 K, and relaxed it. r²SCAN at 500 eV (PAW, Γ point, dipole correction) then relaxed it for up to 12 steps, towards 0.12 eV/Å. Atoms tagged 0 stayed where the potentials put them, and those tagged 2 moved as one body. The undoped stacks' and crystalline oxides' values were calculated beforehand in the DFT code, with the same PAW files. A threshold shift is the vacuum step of a blank, which is the same stack with a layer of HfO₂, less this stack's.", "check_against_measurements": "This method missed its check: for six elements, differences between mean shifts were 0.32 V off, where 0.25 was allowed and predicting no change gives 0.44. That supports a large change's direction, and not its size. The other quantities are unchecked. No measured shift was compared for Ge. No measured shift was compared for Nb.", "limits": "There is no silicon channel, gate metal or fixed charge, and the layer was put at the interface by hand. The potentials have no explicit long-range electrostatics. PET-MAD's energies favour large dipoles more than r²SCAN's do, so it probably exaggerates differences between layers. The slab's free faces can set its gap. The melt's height is fixed by an assumed volume for each oxide, which the added thickness mostly repeats.", "note": "This is one small glass. Its step scatters from glass to glass by 0.6 to 1.2 V, depending on the layer, so only the mean of many is a prediction. A state's shares are as the DFT code divides it among the atoms, and another division would give other shares.", "zero_of_the_shifts": "The blank only adds HfO₂ to HfO₂, which should shift nothing, yet its vacuum step lies 0.26 ± 0.05 V from that of the stack with no layer, for an unknown cause. So the zero of these shifts is unsure by about that much, and those from the blank were mostly more negative than the measured ones. This layer's mean shift is negative from the blank and positive from the stack with no layer, so the calculation doesn't show which way it moves a threshold.", "threshold_shift_of_all_cells_V": {"mean": -0.084, "standard_error": 0.078, "cells": 128, "mean_from_the_stack_with_no_layer": 0.18}, "r2SCAN": {"vacuum_step_hafnia_less_silica_eV": -1.703, "slab_gap_eV": 3.735, "highest_filled_state_shares": {"O": 0.95, "Si": 0.01, "Hf": 0.03, "Nb": 0.01, "Ge": 0.0}, "lowest_empty_state_shares": {"O": 0.32, "Si": 0.01, "Hf": 0.11, "Nb": 0.56, "Ge": 0.0}, "threshold_shift_V": 0.687, "largest_force_left_eV_per_angstrom": 0.069, "dopants": {"Ge": {"effective_coordination_number": 3.97, "oxygen_bond_angstrom": 1.739, "share_of_its_oxygens_on_Si": 0.68, "share_of_its_oxygens_on_Hf": 0.18}, "Nb": {"effective_coordination_number": 4.84, "oxygen_bond_angstrom": 1.923, "share_of_its_oxygens_on_Si": 0.4, "share_of_its_oxygens_on_Hf": 0.6}}, "Si_O_Si_bridges": 38, "oxygens_on_one_Si": 20, "O_O_bonds": 0}, "structure_from_the_learned_potentials": {"cell_angstrom": [10.5, 10.5, 29.0], "elements": "O Si O O O Si Si Si Si O O Si O O O O Si O O O O O O Si O Si O O O O O Si O O O O Si O O Si O O Si O Si Si O O O Si Si Si Si O Si Si O Si O O O Si Si O O O O O O O O O O Hf O O O Hf Hf Hf O O O Hf O O O O Hf Hf Hf Hf O Hf Hf O O O O O Hf Hf O O O Hf Hf Hf O O O O O O O Hf O O O O O O O Hf O O Hf Hf Hf O O Hf O O O O Hf O O O O O O Hf O O Nb O O O O O Ge O O Ge O O O O O Ge O Ge O Ge Nb O Ge", "tags": "1001110111111100000110001101011101111010101110000101000111010000011100012222111221212111111121221122212122212222111211122112121221112211221122121111111111111111111111111", "positions_angstrom": [[3.576, 1.003, 12.061], [4.524, 10.298, 5.676], [1.972, 4.996, 6.222], [3.209, 10.423, 9.715], [2.936, 5.221, 10.9], [1.532, 3.915, 14.935], [3.104, 3.962, 6.792], [6.139, 8.972, 14.581], [6.192, 7.524, 9.929], [1.003, 8.344, 10.096], [9.375, 8.715, 12.258], [1.678, 8.122, 11.552], [1.168, 1.365, 11.038], [6.959, 4.48, 10.613], [4.598, 0.019, 7.314], [3.506, 0.895, 5.012], [0.924, 6.164, 6.687], [7.426, 4.479, 6.069], [9.435, 8.549, 8.386], [0.632, 5.153, 14.312], [7.21, 7.789, 11.201], [1.912, 10.171, 6.617], [0.801, 6.593, 8.256], [9.848, 1.529, 6.02], [1.01, 6.904, 12.383], [8.72, 7.345, 11.645], [3.828, 8.836, 5.452], [6.674, 1.8, 10.41], [4.62, 3.964, 6.125], [4.417, 5.962, 13.015], [4.197, 3.052, 10.149], [10.418, 7.555, 9.21], [3.237, 8.404, 7.97], [2.906, 3.588, 14.083], [5.226, 4.232, 15.081], [0.345, 4.223, 11.971], [2.424, 0.353, 11.105], [7.57, 10.186, 7.269], [4.701, 1.66, 14.483], [2.565, 8.672, 6.496], [9.263, 2.57, 10.441], [9.697, 3.078, 6.427], [4.506, 3.225, 14.011], [5.108, 6.458, 10.444], [3.945, 6.325, 11.539], [2.15, 1.126, 5.895], [9.974, 0.565, 7.333], [9.91, 5.659, 6.303], [6.497, 2.114, 6.656], [3.003, 4.091, 9.753], [7.138, 0.727, 6.085], [8.217, 1.342, 10.66], [8.919, 4.444, 6.775], [8.658, 4.427, 8.393], [4.135, 9.626, 8.599], [7.264, 4.984, 9.088], [5.452, 8.863, 9.317], [0.132, 5.59, 12.823], [6.092, 4.233, 8.271], [1.806, 9.661, 12.057], [2.488, 2.455, 6.791], [8.942, 10.105, 8.151], [6.124, 3.7, 6.728], [1.508, 7.546, 6.013], [8.492, 1.073, 5.241], [7.072, 6.602, 8.888], [8.621, 0.167, 9.628], [9.474, 6.801, 10.293], [3.309, 4.565, 8.257], [6.03, 0.002, 5.14], [0.724, 1.404, 5.163], [1.494, 3.502, 9.573], [3.655, 2.756, 22.17], [5.405, 3.872, 22.451], [0.158, 5.283, 21.969], [5.398, 5.243, 23.92], [2.785, 6.736, 18.647], [7.305, 0.0, 19.872], [7.119, 5.513, 19.746], [7.158, 1.29, 23.56], [7.156, 0.033, 21.978], [1.516, 8.166, 16.155], [1.904, 10.493, 23.932], [5.434, 2.978, 18.419], [7.152, 8.007, 22.161], [7.605, 9.59, 14.382], [0.451, 0.389, 16.694], [8.916, 9.212, 20.346], [1.828, 6.401, 16.977], [3.53, 0.056, 19.862], [10.466, 5.112, 19.77], [2.138, 2.917, 18.38], [3.643, 5.283, 21.969], [8.68, 2.714, 18.403], [8.909, 3.871, 22.454], [8.902, 5.246, 23.921], [1.994, 9.34, 20.416], [3.971, 9.727, 18.023], [8.91, 10.494, 23.93], [5.406, 10.494, 23.934], [5.403, 9.124, 22.461], [3.76, 5.496, 19.83], [3.652, 0.032, 21.977], [3.777, 4.22, 18.237], [0.158, 2.756, 22.171], [3.649, 6.534, 23.554], [1.906, 3.874, 22.457], [0.256, 10.384, 19.878], [0.157, 0.034, 21.973], [0.151, 8.008, 22.164], [5.409, 2.436, 23.98], [1.898, 7.687, 23.984], [8.868, 2.141, 16.494], [7.152, 4.134, 18.194], [5.399, 9.657, 20.269], [3.656, 1.287, 23.56], [3.095, 10.283, 14.935], [1.647, 1.233, 19.456], [0.109, 3.446, 18.518], [1.908, 2.436, 23.988], [5.403, 7.684, 23.982], [8.924, 6.486, 20.058], [8.799, 3.98, 20.254], [7.15, 6.537, 23.55], [1.926, 4.334, 20.196], [7.148, 5.282, 21.965], [5.588, 8.08, 18.051], [8.903, 9.124, 22.457], [0.157, 1.285, 23.561], [2.99, 6.24, 15.272], [0.646, 2.574, 14.785], [8.917, 7.874, 18.496], [7.159, 2.757, 22.167], [8.899, 7.686, 23.981], [7.258, 9.276, 18.323], [5.452, 4.207, 20.285], [1.901, 9.124, 22.458], [3.651, 8.007, 22.17], [0.067, 6.254, 18.099], [4.002, 1.928, 19.406], [1.902, 5.244, 23.931], [8.906, 2.437, 23.987], [0.218, 9.003, 18.47], [0.151, 6.538, 23.554], [6.872, 1.813, 19.247], [5.316, 3.316, 12.613], [4.1, 0.446, 16.48], [3.24, 7.764, 11.462], [5.347, 6.785, 19.724], [9.208, 8.341, 16.521], [5.01, 6.744, 16.763], [5.244, 9.565, 13.329], [10.12, 1.406, 15.53], [2.787, 1.686, 16.94], [7.255, 6.799, 18.141], [0.416, 2.932, 10.804], [8.259, 0.825, 12.187], [10.017, 0.208, 14.249], [5.46, 1.626, 16.954], [5.53, 9.401, 16.035], [9.078, 6.137, 12.705], [8.789, 10.046, 13.223], [6.146, 7.373, 14.454], [5.759, 3.198, 10.932], [9.186, 1.053, 19.398], [4.029, 0.271, 13.551], [4.777, 6.097, 14.968], [1.718, 4.286, 16.527], [0.222, 9.161, 16.656]]}, "structure_after_r2SCAN": {"cell_angstrom": [10.5, 10.5, 29.0], "elements": "O Si O O O Si Si Si Si O O Si O O O O Si O O O O O O Si O Si O O O O O Si O O O O Si O O Si O O Si O Si Si O O O Si Si Si Si O Si Si O Si O O O Si Si O O O O O O O O O O Hf O O O Hf Hf Hf O O O Hf O O O O Hf Hf Hf Hf O Hf Hf O O O O O Hf Hf O O O Hf Hf Hf O O O O O O O Hf O O O O O O O Hf O O Hf Hf Hf O O Hf O O O O Hf O O O O O O Hf O O Nb O O O O O Ge O O Ge O O O O O Ge O Ge O Ge Nb O Ge", "tags": "1001110111111100000110001101011101111010101110000101000111010000011100012222111221212111111121221122212122212222111211122112121221112211221122121111111111111111111111111", "positions_angstrom": [[3.648, 0.993, 12.038], [4.524, 10.298, 5.676], [1.972, 4.996, 6.222], [3.214, 10.427, 9.709], [3.033, 5.16, 10.928], [1.714, 3.937, 14.863], [3.104, 3.962, 6.792], [6.333, 8.992, 14.494], [6.23, 7.538, 9.891], [1.023, 8.357, 10.08], [9.431, 8.72, 12.202], [1.732, 8.116, 11.516], [1.208, 1.359, 11.096], [7.01, 4.503, 10.59], [4.598, 0.019, 7.314], [3.506, 0.895, 5.012], [0.924, 6.164, 6.687], [7.426, 4.479, 6.069], [9.435, 8.549, 8.386], [0.791, 5.174, 14.276], [7.246, 7.767, 11.175], [1.912, 10.171, 6.617], [0.801, 6.593, 8.256], [9.848, 1.529, 6.02], [1.065, 6.907, 12.352], [8.757, 7.338, 11.638], [3.828, 8.836, 5.452], [6.756, 1.796, 10.399], [4.62, 3.964, 6.125], [4.599, 5.999, 12.94], [4.279, 3.02, 10.101], [10.429, 7.564, 9.208], [3.237, 8.404, 7.97], [3.084, 3.603, 14.014], [5.424, 4.235, 15.02], [0.367, 4.228, 11.963], [2.464, 0.348, 11.119], [7.57, 10.186, 7.269], [4.881, 1.662, 14.423], [2.565, 8.672, 6.496], [9.339, 2.573, 10.381], [9.697, 3.078, 6.427], [4.677, 3.234, 13.967], [5.143, 6.452, 10.35], [4.025, 6.315, 11.491], [2.15, 1.126, 5.895], [9.974, 0.565, 7.333], [9.91, 5.659, 6.303], [6.497, 2.114, 6.656], [3.07, 4.057, 9.753], [7.138, 0.727, 6.085], [8.299, 1.356, 10.644], [8.919, 4.444, 6.775], [8.658, 4.427, 8.393], [4.135, 9.626, 8.599], [7.273, 5.007, 9.063], [5.468, 8.877, 9.306], [0.198, 5.601, 12.814], [6.092, 4.233, 8.271], [1.87, 9.639, 12.056], [2.488, 2.455, 6.791], [8.942, 10.105, 8.151], [6.124, 3.7, 6.728], [1.508, 7.546, 6.013], [8.492, 1.073, 5.241], [7.109, 6.623, 8.841], [8.658, 0.151, 9.637], [9.509, 6.784, 10.29], [3.309, 4.565, 8.257], [6.03, 0.002, 5.14], [0.724, 1.404, 5.163], [1.568, 3.462, 9.596], [3.944, 2.837, 22.064], [5.694, 3.954, 22.346], [0.448, 5.364, 21.864], [5.688, 5.324, 23.815], [3.009, 6.772, 18.586], [7.584, 0.054, 19.764], [7.387, 5.565, 19.629], [7.447, 1.371, 23.455], [7.445, 0.114, 21.873], [1.792, 8.19, 16.077], [2.193, 10.574, 23.827], [5.702, 3.015, 18.305], [7.442, 8.088, 22.056], [7.778, 9.665, 14.353], [0.708, 0.421, 16.59], [9.195, 9.269, 20.238], [2.096, 6.427, 16.89], [3.811, 0.123, 19.767], [10.741, 5.175, 19.663], [2.393, 2.974, 18.287], [3.933, 5.364, 21.864], [8.946, 2.766, 18.32], [9.198, 3.952, 22.349], [9.191, 5.327, 23.816], [2.27, 9.408, 20.316], [4.236, 9.774, 17.949], [9.2, 10.575, 23.825], [5.695, 10.575, 23.829], [5.692, 9.205, 22.356], [4.033, 5.537, 19.722], [3.941, 0.113, 21.872], [4.05, 4.271, 18.124], [0.447, 2.837, 22.066], [3.938, 6.616, 23.449], [2.195, 3.955, 22.352], [0.535, 10.435, 19.766], [0.446, 0.115, 21.868], [0.441, 8.089, 22.059], [5.698, 2.517, 23.875], [2.187, 7.768, 23.879], [9.107, 2.16, 16.422], [7.421, 4.184, 18.092], [5.682, 9.715, 20.181], [3.946, 1.368, 23.455], [3.306, 10.28, 14.897], [1.922, 1.282, 19.346], [0.372, 3.5, 18.441], [2.197, 2.517, 23.882], [5.692, 7.765, 23.877], [9.194, 6.547, 19.938], [9.07, 4.052, 20.155], [7.44, 6.618, 23.445], [2.205, 4.376, 20.105], [7.437, 5.363, 21.86], [5.851, 8.129, 17.932], [9.193, 9.205, 22.352], [0.447, 1.366, 23.456], [3.217, 6.233, 15.168], [0.839, 2.594, 14.687], [9.173, 7.932, 18.382], [7.449, 2.838, 22.062], [9.188, 7.767, 23.876], [7.525, 9.335, 18.213], [5.734, 4.261, 20.178], [2.19, 9.205, 22.352], [3.94, 8.088, 22.065], [0.332, 6.286, 17.984], [4.279, 1.994, 19.324], [2.191, 5.325, 23.826], [9.196, 2.518, 23.882], [0.483, 9.049, 18.361], [0.44, 6.619, 23.449], [7.14, 1.865, 19.143], [5.443, 3.317, 12.556], [4.351, 0.488, 16.397], [3.284, 7.735, 11.405], [5.614, 6.828, 19.6], [9.478, 8.379, 16.402], [5.218, 6.786, 16.668], [5.428, 9.589, 13.251], [10.336, 1.417, 15.441], [3.04, 1.718, 16.866], [7.516, 6.849, 18.019], [0.472, 2.925, 10.818], [8.403, 0.883, 12.179], [10.219, 0.208, 14.169], [5.731, 1.661, 16.844], [5.737, 9.407, 15.955], [9.141, 6.155, 12.722], [8.949, 10.081, 13.174], [6.369, 7.396, 14.354], [5.839, 3.198, 10.876], [9.456, 1.111, 19.316], [4.197, 0.273, 13.492], [5.003, 6.108, 14.875], [1.948, 4.296, 16.449], [0.493, 9.191, 16.546]]}, "run_times": ["melt and quench of 2 cells with the learned potential PET-MAD, 64 runs (169 atoms): 3,325 to 6,371 s each on 4 vCPUs (AMD EPYC, Intel Xeon).", "r²SCAN relaxation, 128 runs (169 atoms): 109 to 1,990 s each on 16 vCPUs (AMD EPYC, Intel Xeon).", "HSE06 single point, 4 runs (169 atoms): 419 to 728 s each on 16 vCPUs (AMD EPYC, Intel Xeon)."]}